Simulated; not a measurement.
{"formula": "MgMo3S4", "space_group": "P-1", "property": "self-trapping of a carrier as a small polaron", "of": {"carrier": "hole"}, "method": {"name": "r²SCAN supercell at one k-point, searched from several distortions in PBEsol, with the carrier's self-interaction avoided by taking its energy from an orbital of the distorted, neutral cell and its forces from a run with a twentieth of it", "program": "VASP 6.6.1, with our DFT code for the permittivities", "known_error": "In 34 cases in oxides and halides, of which only three were free holes, it agreed with measurement on whether a carrier traps itself."}, "notes": ["Only a few of the crystal's bonds and sites were distorted, so a trap elsewhere isn't ruled out.", "The remaining notes are on the crystal's structure and ground state.", "The gap in r²SCAN is typically 20 to 30% too narrow, by our tests."], "caution": "The crystal's structure or ground state is in some doubt; see the notes after the results.", "structure": {"cell": {"a": 6.691, "b": 6.627, "c": 6.571, "alpha": 98.09, "beta": 90.94, "gamma": 100.07}, "sites": [["Mg", "2i", 0.1026, 0.291, -0.0169], ["Mo", "2i", 0.2359, 0.0313, 0.4164], ["Mo", "2i", 0.3962, 0.7282, 0.5411], ["Mo", "2i", 0.4562, 0.0957, 0.7694], ["S", "2i", 0.1128, 0.8767, 0.7312], ["S", "2i", 0.2101, 0.673, 0.2027], ["S", "2i", 0.2894, 0.3616, 0.636], ["S", "2i", 0.402, 0.2061, 0.1441]], "relaxed_in": "r²SCAN", "starting_structure": "a calculated one from the Materials Project"}, "values": {"trapping_energy_eV": 0.0}, "ground_state": {"method": "r²SCAN", "program": "our DFT code", "energy_above_hull_meV_per_atom": 0, "magnetic_order": "none"}, "notes_on_the_results": {"notes": ["The supercell has 48 atoms, and its images lie 9.5 Å apart. In that cell, at one mean-value k-point, away from Γ, VASP relaxed seven starting distortions with PBEsol, in which none bound the hole, and then the likeliest of them with r²SCAN. In r²SCAN, at that k-point, the undistorted cell's highest filled orbital is 83% on Mo and 17% on S, counting only what lies within spheres about the atoms.", "No self-trapped hole was found. From the likeliest starting structure it spread too far to count as localised in both functionals, even when the forces that it exerts on the atoms were artificially increased. So the trapping energy is given as 0. A large polaron, wider than the cell, isn't ruled out.", "A starting distortion around a single atom was calculated for Mo, and for no other element. A lower state may have been missed, since the starting structures covered none of the four sites of S.", "The remaining notes are on the crystal's structure and ground state.", "The crystal's relaxation moved far from the starting structure."]}, "run_times": {"this_property": ["Our DFT code, r²SCAN single point (16 atoms, 36 k-points): 9 s on 4 vCPUs (AMD EPYC).", "Our DFT code, r²SCAN DFPT Γ-point phonons, permittivity and Born charges with their ground state (16 atoms, 90 k-points, further k-points of its own for the field's response): 74 s on 16 vCPUs (AMD EPYC)."]}}